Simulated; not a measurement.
{"formula": "K2Mg2AsP", "space_group": "P4mm", "property": "spin–orbit splittings at the band edges", "method": {"name": "r²SCAN with spin–orbit coupling", "program": "dft", "known_error": "In our tests on 11 semiconductors with no atom heavier than tellurium, r²SCAN's split-off energies were typically 5% under the measured ones (in Carrier and Wei, arXiv:cond-mat/0403409), while its gaps are usually too narrow, and its spin splittings have had only one test against measurement (Sakano et al., arXiv:1205.3005)."}, "notes": ["The bands, and so the gap, were made self-consistent with spin–orbit coupling, with no atom moved.", "The remaining notes are on the crystal's structure and ground state.", "The gap in r²SCAN+rVV10 is typically 20 to 30% too narrow, by our tests."], "values": {"r²SCAN_gap_without_the_coupling_eV": 2.1, "r²SCAN_gap_with_the_coupling_eV": 2.04, "valence_top_at": "Z", "conduction_bottom_at": "Γ", "valence_spin_splitting_meV": 0, "valence_spin_splitting_coefficient_α_eV_Å": "under 0.05", "conduction_spin_splitting_meV": 0, "conduction_spin_splitting_coefficient_α_eV_Å": "under 0.05"}, "structure": {"cell": {"a": 4.481, "c": 7.607}, "sites": [["K", "1a", 0, 0, 0], ["K", "1b", 0.5, 0.5, 0.2791], ["Mg", "2c", 0.5, 0, 0.645], ["As", "1a", 0, 0, 0.4495], ["P", "1b", 0.5, 0.5, 0.8278]], "relaxed_in": "r²SCAN+rVV10", "starting_structure": "a calculated one from the Open Quantum Materials Database"}, "ground_state": {"method": "r²SCAN+rVV10", "program": "dft", "energy_above_hull_meV_per_atom": 2, "magnetic_order": "none"}, "notes_on_the_results": {"notes": ["Without the coupling, neither edge is a threefold level that lies clear of the other bands, so no split-off energy is given.", "Spins at the valence edge: the band's two branches lie within 1 meV of each other. Near Z they have no splitting that is linear in k, or one with a coefficient under 0.05 eV Å.", "Spins at the conduction edge: the band's two branches lie within 1 meV of each other. Near Γ they have no splitting that is linear in k, or one with a coefficient under 0.05 eV Å. The fit gives about 0.017, which is too small to be resolved here."]}, "run_times": {"this_property": ["r²SCAN single point, 2 runs (6 atoms): 7 s (75 k-points) and 12 s (294 k-points) on 4 vCPUs (Intel Xeon).", "r²SCAN single point with band energies, 2 runs (6 atoms, 75 k-points): 6 s (bands at 12 k-points) and 18 s (bands at 64 k-points) on 4 vCPUs.", "r²SCAN+SOC single point with band energies (6 atoms, 75 k-points, with a search for the band edges over many further k-points): 7 s on 16 vCPUs (AMD EPYC).", "Together these used 4.7 vCPU-minutes."]}}